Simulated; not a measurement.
{"series": "on hydroxylated monoclinic ZrO₂(-111), with 4.5 bridging OH per nm²: H₂O replaces one NEtMe of grafted Zr(NEtMe)₄", "what_changes": "the number of ligands lost to the surface before", "about": "These values are gathered from the members' own records, and the series may have further members that aren't given here. A pair of members is compared in the methods that have both. The methods disagree on it if two put it in opposite orders, each by more than any stated margin, and it's otherwise too close to tell if one is within that margin. Signs are counted likewise. A percentage is null where the mean size is within the margin. Agreement between methods doesn't show that they're right.", "quantities": [{"quantity": "the barrier from the lowest earlier minimum on the surface to the saddle, in eV", "methods_and_checks": ["Plane-wave PAW DFT on slabs in the DFT code, with no zero-point terms. A learned potential proposed the structures, r²SCAN+rVV10 converged them, and any other method is a single point on those. This sort of step missed our check against measurements. Against 4 measured apparent activation energies, of silanes with silica's OH and of water with Al–CH₃, with zero-point terms added, r²SCAN+rVV10 was off by 0.27 eV on average (31% of their mean size), and too low in 2. On the same structures the error was 0.26 eV (30%) in HSE06-D3(BJ), 0.28 eV (33%) in rev-vdW-DF2, 0.48 eV (56%) in RPBE. Of 5 differences over 0.3 eV between those cases, r²SCAN+rVV10 had the right sign in 3, and was off by 0.45 eV (55%) on average. One reference was measured in supercritical CO₂, and one is our slope through two measured rates. No barrier of a metal precursor, or on a nitride, was checked. As a rough test of energies, one molecule's ligand exchanges in r²SCAN+rVV10 released this share of a whole cycle's measured heat, which includes the film's condensation: 72% for Al₂O₃. RPBE has no dispersion term, so can put a state that dispersion binds, as it does a large adsorbed molecule, far too high. The methods' agreement is therefore also counted without it."], "members": [{"member": "1", "note": "Its own record lists a doubt. It counts from the gas bound at another site.", "r²SCAN+rVV10": 0.99, "HSE06-D3(BJ)": 1.05, "rev-vdW-DF2": 0.93, "RPBE": 0.66, "ωB97M-V": 1.12}, {"member": "2", "note": "Its own record lists a doubt. It counts from a metastable form of the surface, which other members may not. Its largest rise ends at a product far above its lowest. Its barrier is out of a deeper well, in which a bond has already changed.", "r²SCAN+rVV10": 0.24, "HSE06-D3(BJ)": 0.3, "rev-vdW-DF2": 0.22, "RPBE": 0.35, "ωB97M-V": 0.29}], "agreement": {"margin": 0.03, "all methods but RPBE": {"on_each_member's_sign": {"agree": 2, "disagree": 0}, "on_each_pair's_order": {"agree": 1, "disagree": 0}}, "all methods": {"on_each_member's_sign": {"agree": 2, "disagree": 0}, "on_each_pair's_order": {"agree": 1, "disagree": 0}}, "HSE06-D3(BJ) against r²SCAN+rVV10": {"on_each_member's_sign": {"agree": 2, "disagree": 0}, "on_each_pair's_order": {"agree": 1, "disagree": 0}, "mean_difference": 0.06, "mean_absolute_difference_as_percent_of_the_mean_size": 9.8, "mean_absolute_difference_in_changes_between_members_as_percent_of_their_mean_size": 0.0}, "rev-vdW-DF2 against r²SCAN+rVV10": {"on_each_member's_sign": {"agree": 2, "disagree": 0}, "on_each_pair's_order": {"agree": 1, "disagree": 0}, "mean_difference": -0.04, "mean_absolute_difference_as_percent_of_the_mean_size": 6.5, "mean_absolute_difference_in_changes_between_members_as_percent_of_their_mean_size": 5.3}, "ωB97M-V against r²SCAN+rVV10": {"on_each_member's_sign": {"agree": 2, "disagree": 0}, "on_each_pair's_order": {"agree": 1, "disagree": 0}, "mean_difference": 0.09, "mean_absolute_difference_as_percent_of_the_mean_size": 14.6, "mean_absolute_difference_in_changes_between_members_as_percent_of_their_mean_size": 10.7}, "RPBE against r²SCAN+rVV10": {"on_each_member's_sign": {"agree": 2, "disagree": 0}, "on_each_pair's_order": {"agree": 1, "disagree": 0}, "mean_difference": -0.11, "mean_absolute_difference_as_percent_of_the_mean_size": 35.8, "mean_absolute_difference_in_changes_between_members_as_percent_of_their_mean_size": 58.7}}}, {"quantity": "the largest rise on the whole way from the reactants to the products, any desorption included, in eV", "methods_and_checks": ["Plane-wave PAW DFT on slabs in the DFT code, with no zero-point terms. A learned potential proposed the structures, r²SCAN+rVV10 converged them, and any other method is a single point on those. This sort of step missed our check against measurements. Against 4 measured apparent activation energies, of silanes with silica's OH and of water with Al–CH₃, with zero-point terms added, r²SCAN+rVV10 was off by 0.27 eV on average (31% of their mean size), and too low in 2. On the same structures the error was 0.26 eV (30%) in HSE06-D3(BJ), 0.28 eV (33%) in rev-vdW-DF2, 0.48 eV (56%) in RPBE. Of 5 differences over 0.3 eV between those cases, r²SCAN+rVV10 had the right sign in 3, and was off by 0.45 eV (55%) on average. One reference was measured in supercritical CO₂, and one is our slope through two measured rates. No barrier of a metal precursor, or on a nitride, was checked. As a rough test of energies, one molecule's ligand exchanges in r²SCAN+rVV10 released this share of a whole cycle's measured heat, which includes the film's condensation: 72% for Al₂O₃. RPBE has no dispersion term, so can put a state that dispersion binds, as it does a large adsorbed molecule, far too high. The methods' agreement is therefore also counted without it."], "members": [{"member": "1", "note": "Its own record lists a doubt. It counts from the gas bound at another site.", "r²SCAN+rVV10": 0.99, "HSE06-D3(BJ)": 1.05, "rev-vdW-DF2": 0.93, "RPBE": 0.66, "ωB97M-V": 1.12}, {"member": "2", "note": "Its own record lists a doubt. It counts from a metastable form of the surface, which other members may not. Its largest rise ends at a product far above its lowest. Its barrier is out of a deeper well, in which a bond has already changed.", "r²SCAN+rVV10": 2.19, "HSE06-D3(BJ)": 2.28, "rev-vdW-DF2": 2.04, "RPBE": 1.09, "ωB97M-V": 2.29}], "agreement": {"margin": 0.03, "all methods but RPBE": {"on_each_member's_sign": {"agree": 2, "disagree": 0}, "on_each_pair's_order": {"agree": 1, "disagree": 0}}, "all methods": {"on_each_member's_sign": {"agree": 2, "disagree": 0}, "on_each_pair's_order": {"agree": 1, "disagree": 0}}, "HSE06-D3(BJ) against r²SCAN+rVV10": {"on_each_member's_sign": {"agree": 2, "disagree": 0}, "on_each_pair's_order": {"agree": 1, "disagree": 0}, "mean_difference": 0.075, "mean_absolute_difference_as_percent_of_the_mean_size": 4.7, "mean_absolute_difference_in_changes_between_members_as_percent_of_their_mean_size": 2.5}, "rev-vdW-DF2 against r²SCAN+rVV10": {"on_each_member's_sign": {"agree": 2, "disagree": 0}, "on_each_pair's_order": {"agree": 1, "disagree": 0}, "mean_difference": -0.105, "mean_absolute_difference_as_percent_of_the_mean_size": 6.6, "mean_absolute_difference_in_changes_between_members_as_percent_of_their_mean_size": 7.5}, "ωB97M-V against r²SCAN+rVV10": {"on_each_member's_sign": {"agree": 2, "disagree": 0}, "on_each_pair's_order": {"agree": 1, "disagree": 0}, "mean_difference": 0.115, "mean_absolute_difference_as_percent_of_the_mean_size": 7.2, "mean_absolute_difference_in_changes_between_members_as_percent_of_their_mean_size": 2.5}, "RPBE against r²SCAN+rVV10": {"on_each_member's_sign": {"agree": 2, "disagree": 0}, "on_each_pair's_order": {"agree": 1, "disagree": 0}, "mean_difference": -0.715, "mean_absolute_difference_as_percent_of_the_mean_size": 45.0, "mean_absolute_difference_in_changes_between_members_as_percent_of_their_mean_size": 64.2}}}, {"quantity": "the saddle's energy from the gas, in eV", "methods_and_checks": ["Plane-wave PAW DFT on slabs in the DFT code, with no zero-point terms. A learned potential proposed the structures, r²SCAN+rVV10 converged them, and any other method is a single point on those. This sort of step missed our check against measurements. Against 4 measured apparent activation energies, of silanes with silica's OH and of water with Al–CH₃, with zero-point terms added, r²SCAN+rVV10 was off by 0.27 eV on average (31% of their mean size), and too low in 2. On the same structures the error was 0.26 eV (30%) in HSE06-D3(BJ), 0.28 eV (33%) in rev-vdW-DF2, 0.48 eV (56%) in RPBE. Of 5 differences over 0.3 eV between those cases, r²SCAN+rVV10 had the right sign in 3, and was off by 0.45 eV (55%) on average. One reference was measured in supercritical CO₂, and one is our slope through two measured rates. No barrier of a metal precursor, or on a nitride, was checked. As a rough test of energies, one molecule's ligand exchanges in r²SCAN+rVV10 released this share of a whole cycle's measured heat, which includes the film's condensation: 72% for Al₂O₃. RPBE has no dispersion term, so can put a state that dispersion binds, as it does a large adsorbed molecule, far too high. The methods' agreement is therefore also counted without it."], "members": [{"member": "1", "note": "Its own record lists a doubt.", "r²SCAN+rVV10": -0.22, "HSE06-D3(BJ)": -0.07, "rev-vdW-DF2": -0.12, "RPBE": 0.23, "ωB97M-V": -0.1}, {"member": "2", "note": "Its own record lists a doubt. It counts from a metastable form of the surface, which other members may not. Its largest rise ends at a product far above its lowest. Its barrier is out of a deeper well, in which a bond has already changed.", "r²SCAN+rVV10": -1.25, "HSE06-D3(BJ)": -1.12, "rev-vdW-DF2": -1.06, "RPBE": -0.27, "ωB97M-V": -1.16}], "agreement": {"margin": 0.03, "all methods but RPBE": {"on_each_member's_sign": {"agree": 2, "disagree": 0}, "on_each_pair's_order": {"agree": 1, "disagree": 0}}, "all methods": {"on_each_member's_sign": {"agree": 1, "disagree": 1}, "on_each_pair's_order": {"agree": 1, "disagree": 0}}, "HSE06-D3(BJ) against r²SCAN+rVV10": {"on_each_member's_sign": {"agree": 2, "disagree": 0}, "on_each_pair's_order": {"agree": 1, "disagree": 0}, "mean_difference": 0.14, "mean_absolute_difference_as_percent_of_the_mean_size": 19.0, "mean_absolute_difference_in_changes_between_members_as_percent_of_their_mean_size": 1.9}, "rev-vdW-DF2 against r²SCAN+rVV10": {"on_each_member's_sign": {"agree": 2, "disagree": 0}, "on_each_pair's_order": {"agree": 1, "disagree": 0}, "mean_difference": 0.145, "mean_absolute_difference_as_percent_of_the_mean_size": 19.7, "mean_absolute_difference_in_changes_between_members_as_percent_of_their_mean_size": 8.7}, "ωB97M-V against r²SCAN+rVV10": {"on_each_member's_sign": {"agree": 2, "disagree": 0}, "on_each_pair's_order": {"agree": 1, "disagree": 0}, "mean_difference": 0.105, "mean_absolute_difference_as_percent_of_the_mean_size": 14.3, "mean_absolute_difference_in_changes_between_members_as_percent_of_their_mean_size": 2.9}, "RPBE against r²SCAN+rVV10": {"on_each_member's_sign": {"agree": 1, "disagree": 1}, "on_each_pair's_order": {"agree": 1, "disagree": 0}, "mean_difference": 0.715, "mean_absolute_difference_as_percent_of_the_mean_size": 97.3, "mean_absolute_difference_in_changes_between_members_as_percent_of_their_mean_size": 51.5}}}, {"quantity": "the adsorption energy, in eV", "methods_and_checks": ["Plane-wave PAW DFT on slabs in the DFT code, with no zero-point terms. A learned potential proposed the structures, r²SCAN+rVV10 converged them, and any other method is a single point on those. This sort of step missed our check against measurements. Against 4 measured apparent activation energies, of silanes with silica's OH and of water with Al–CH₃, with zero-point terms added, r²SCAN+rVV10 was off by 0.27 eV on average (31% of their mean size), and too low in 2. On the same structures the error was 0.26 eV (30%) in HSE06-D3(BJ), 0.28 eV (33%) in rev-vdW-DF2, 0.48 eV (56%) in RPBE. Of 5 differences over 0.3 eV between those cases, r²SCAN+rVV10 had the right sign in 3, and was off by 0.45 eV (55%) on average. One reference was measured in supercritical CO₂, and one is our slope through two measured rates. No barrier of a metal precursor, or on a nitride, was checked. As a rough test of energies, one molecule's ligand exchanges in r²SCAN+rVV10 released this share of a whole cycle's measured heat, which includes the film's condensation: 72% for Al₂O₃. RPBE has no dispersion term, so can put a state that dispersion binds, as it does a large adsorbed molecule, far too high. The methods' agreement is therefore also counted without it."], "members": [{"member": "1", "note": "Its own record lists a doubt.", "r²SCAN+rVV10": -1.21, "HSE06-D3(BJ)": -1.12, "rev-vdW-DF2": -1.05, "RPBE": -0.43, "ωB97M-V": -1.22}, {"member": "2", "note": "Its own record lists a doubt. It counts from a metastable form of the surface, which other members may not. Its largest rise ends at a product far above its lowest. Its barrier is out of a deeper well, in which a bond has already changed.", "r²SCAN+rVV10": -1.43, "HSE06-D3(BJ)": -1.34, "rev-vdW-DF2": -1.24, "RPBE": -0.59, "ωB97M-V": -1.42}], "agreement": {"margin": 0.03, "all methods but RPBE": {"on_each_member's_sign": {"agree": 2, "disagree": 0}, "on_each_pair's_order": {"agree": 1, "disagree": 0}}, "all methods": {"on_each_member's_sign": {"agree": 2, "disagree": 0}, "on_each_pair's_order": {"agree": 1, "disagree": 0}}, "HSE06-D3(BJ) against r²SCAN+rVV10": {"on_each_member's_sign": {"agree": 2, "disagree": 0}, "on_each_pair's_order": {"agree": 1, "disagree": 0}, "mean_difference": 0.09, "mean_absolute_difference_as_percent_of_the_mean_size": 6.8, "mean_absolute_difference_in_changes_between_members_as_percent_of_their_mean_size": 0.0}, "rev-vdW-DF2 against r²SCAN+rVV10": {"on_each_member's_sign": {"agree": 2, "disagree": 0}, "on_each_pair's_order": {"agree": 1, "disagree": 0}, "mean_difference": 0.175, "mean_absolute_difference_as_percent_of_the_mean_size": 13.3, "mean_absolute_difference_in_changes_between_members_as_percent_of_their_mean_size": 13.6}, "ωB97M-V against r²SCAN+rVV10": {"on_each_member's_sign": {"agree": 2, "disagree": 0}, "on_each_pair's_order": {"agree": 1, "disagree": 0}, "mean_difference": 0.0, "mean_absolute_difference_as_percent_of_the_mean_size": 0.8, "mean_absolute_difference_in_changes_between_members_as_percent_of_their_mean_size": 9.1}, "RPBE against r²SCAN+rVV10": {"on_each_member's_sign": {"agree": 2, "disagree": 0}, "on_each_pair's_order": {"agree": 1, "disagree": 0}, "mean_difference": 0.81, "mean_absolute_difference_as_percent_of_the_mean_size": 61.4, "mean_absolute_difference_in_changes_between_members_as_percent_of_their_mean_size": 27.3}}}, {"quantity": "the reaction energy, in eV", "methods_and_checks": ["Plane-wave PAW DFT on slabs in the DFT code, with no zero-point terms. A learned potential proposed the structures, r²SCAN+rVV10 converged them, and any other method is a single point on those. This sort of step missed our check against measurements. Against 4 measured apparent activation energies, of silanes with silica's OH and of water with Al–CH₃, with zero-point terms added, r²SCAN+rVV10 was off by 0.27 eV on average (31% of their mean size), and too low in 2. On the same structures the error was 0.26 eV (30%) in HSE06-D3(BJ), 0.28 eV (33%) in rev-vdW-DF2, 0.48 eV (56%) in RPBE. Of 5 differences over 0.3 eV between those cases, r²SCAN+rVV10 had the right sign in 3, and was off by 0.45 eV (55%) on average. One reference was measured in supercritical CO₂, and one is our slope through two measured rates. No barrier of a metal precursor, or on a nitride, was checked. As a rough test of energies, one molecule's ligand exchanges in r²SCAN+rVV10 released this share of a whole cycle's measured heat, which includes the film's condensation: 72% for Al₂O₃. RPBE has no dispersion term, so can put a state that dispersion binds, as it does a large adsorbed molecule, far too high. The methods' agreement is therefore also counted without it."], "members": [{"member": "1", "note": "Its own record lists a doubt.", "r²SCAN+rVV10": -0.86, "HSE06-D3(BJ)": -0.75, "rev-vdW-DF2": -0.88, "RPBE": -1.89, "ωB97M-V": -0.81}, {"member": "2", "note": "Its own record lists a doubt. It counts from a metastable form of the surface, which other members may not. Its largest rise ends at a product far above its lowest. Its barrier is out of a deeper well, in which a bond has already changed.", "r²SCAN+rVV10": -0.62, "HSE06-D3(BJ)": -0.39, "rev-vdW-DF2": -0.6, "RPBE": -1.28, "ωB97M-V": -0.61}], "agreement": {"margin": 0.03, "all methods but RPBE": {"on_each_member's_sign": {"agree": 2, "disagree": 0}, "on_each_pair's_order": {"agree": 1, "disagree": 0}}, "all methods": {"on_each_member's_sign": {"agree": 2, "disagree": 0}, "on_each_pair's_order": {"agree": 1, "disagree": 0}}, "HSE06-D3(BJ) against r²SCAN+rVV10": {"on_each_member's_sign": {"agree": 2, "disagree": 0}, "on_each_pair's_order": {"agree": 1, "disagree": 0}, "mean_difference": 0.17, "mean_absolute_difference_as_percent_of_the_mean_size": 23.0, "mean_absolute_difference_in_changes_between_members_as_percent_of_their_mean_size": 50.0}, "rev-vdW-DF2 against r²SCAN+rVV10": {"on_each_member's_sign": {"agree": 2, "disagree": 0}, "on_each_pair's_order": {"agree": 1, "disagree": 0}, "mean_difference": 0.0, "mean_absolute_difference_as_percent_of_the_mean_size": 2.7, "mean_absolute_difference_in_changes_between_members_as_percent_of_their_mean_size": 16.7}, "ωB97M-V against r²SCAN+rVV10": {"on_each_member's_sign": {"agree": 2, "disagree": 0}, "on_each_pair's_order": {"agree": 1, "disagree": 0}, "mean_difference": 0.03, "mean_absolute_difference_as_percent_of_the_mean_size": 4.1, "mean_absolute_difference_in_changes_between_members_as_percent_of_their_mean_size": 16.7}, "RPBE against r²SCAN+rVV10": {"on_each_member's_sign": {"agree": 2, "disagree": 0}, "on_each_pair's_order": {"agree": 1, "disagree": 0}, "mean_difference": -0.845, "mean_absolute_difference_as_percent_of_the_mean_size": 114.2, "mean_absolute_difference_in_changes_between_members_as_percent_of_their_mean_size": 154.2}}}]}